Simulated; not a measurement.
{"formula": "IrP3", "space_group": "Im-3", "property": "shifts of the vibrations at Γ with pressure", "method": {"name": "harmonic modes at Γ, from force constants by perturbation theory in r²SCAN, in cells with 1% less and more volume, with the shape and atoms relaxed", "program": "The DFT code, with our own scripts for the modes and their slopes", "known_error": "In our tests on 14 insulators without moments, half of 62 measured slopes, all under 10 cm⁻¹ per GPa, were met within 0.4, and nine in ten within 1.1."}, "notes": ["A Grüneisen parameter is −d ln ν/d ln V, and a slope is that times the frequency over the bulk modulus, both at zero pressure and 0 K.", "In our tests, two codes' Grüneisen parameters differed by up to 0.15 for lines above 170 cm⁻¹, and mostly by up to 0.4 for those from 90 to 150, and none under 90 was compared. For a line near 90 cm⁻¹ that pressure softens fast, they were −5.9 and −4.4.", "Polar modes are taken at their transverse frequencies.", "The values leave out spin–orbit coupling."], "caution": "The crystal's structure or ground state is in some doubt; see the notes after the results.", "structure": {"cell": {"a": 8.043}, "sites": [["Ir", "8c", 0.25, 0.25, 0.25], ["P", "24g", 0, 0.1392, 0.3542]], "relaxed_in": "r²SCAN", "starting_structure": "a calculated one from the Materials Project"}, "values": {"highest_mode_slope_cm-1_per_GPa": 3.6, "highest_mode_gruneisen_parameter": 1.33, "least_gruneisen_parameter_of_modes_from_50_cm-1": -0.08, "modes": [{"frequency_cm-1": 145, "symmetry": "Au", "allowed_in": "neither Raman nor infrared", "gruneisen_parameter": 0.3, "slope_cm-1_per_GPa": 0.3, "kinetic_energy_and_motion": "Ir 95%"}, {"frequency_cm-1": 157, "symmetry": "Eu", "allowed_in": "neither Raman nor infrared", "gruneisen_parameter": 1.3, "slope_cm-1_per_GPa": 1.1, "kinetic_energy_and_motion": "Ir 96%"}, {"frequency_cm-1": 172, "symmetry": "Tu", "allowed_in": "infrared", "gruneisen_parameter": 1.34, "slope_cm-1_per_GPa": 1.3, "kinetic_energy_and_motion": "Ir 94%"}, {"frequency_cm-1": 177, "symmetry": "Tu", "allowed_in": "infrared", "gruneisen_parameter": 1.23, "slope_cm-1_per_GPa": 1.2, "kinetic_energy_and_motion": "Ir 95%"}, {"frequency_cm-1": 238, "symmetry": "Tg", "allowed_in": "Raman", "gruneisen_parameter": -0.08, "slope_cm-1_per_GPa": -0.1, "kinetic_energy_and_motion": "P 100%"}, {"frequency_cm-1": 246, "symmetry": "Tu", "allowed_in": "infrared", "gruneisen_parameter": 0.97, "slope_cm-1_per_GPa": 1.3, "kinetic_energy_and_motion": "P 96%"}, {"frequency_cm-1": 286, "symmetry": "Tu", "allowed_in": "infrared", "gruneisen_parameter": 1.04, "slope_cm-1_per_GPa": 1.6, "kinetic_energy_and_motion": "P 75%, Ir 25%"}, {"frequency_cm-1": 333, "symmetry": "Tg", "allowed_in": "Raman", "gruneisen_parameter": 0.99, "slope_cm-1_per_GPa": 1.8, "kinetic_energy_and_motion": "P 100%"}, {"frequency_cm-1": 356, "symmetry": "Tu", "allowed_in": "infrared", "gruneisen_parameter": 2.21, "slope_cm-1_per_GPa": 4.3, "kinetic_energy_and_motion": "P 89%; stretches Ir–P"}, {"frequency_cm-1": 364, "symmetry": "Eg", "allowed_in": "Raman", "gruneisen_parameter": 1.76, "slope_cm-1_per_GPa": 3.5, "kinetic_energy_and_motion": "P 100%; stretches P–P"}, {"frequency_cm-1": 396, "symmetry": "Ag", "allowed_in": "Raman", "gruneisen_parameter": 1.68, "slope_cm-1_per_GPa": 3.6, "kinetic_energy_and_motion": "P 100%; stretches P–P"}, {"frequency_cm-1": 398, "symmetry": "Tg", "allowed_in": "Raman", "gruneisen_parameter": 1.48, "slope_cm-1_per_GPa": 3.2, "kinetic_energy_and_motion": "P 100%; stretches Ir–P"}, {"frequency_cm-1": 409, "symmetry": "Au", "allowed_in": "neither Raman nor infrared", "gruneisen_parameter": 1.25, "slope_cm-1_per_GPa": 2.8, "kinetic_energy_and_motion": "P 95%; stretches Ir–P"}, {"frequency_cm-1": 412, "symmetry": "Tu", "allowed_in": "infrared", "gruneisen_parameter": 1.29, "slope_cm-1_per_GPa": 2.9, "kinetic_energy_and_motion": "P 98%; stretches P–P"}, {"frequency_cm-1": 436, "symmetry": "Eu", "allowed_in": "neither Raman nor infrared", "gruneisen_parameter": 1.15, "slope_cm-1_per_GPa": 2.7, "kinetic_energy_and_motion": "P 96%; stretches Ir–P"}, {"frequency_cm-1": 463, "symmetry": "Tg", "allowed_in": "Raman", "gruneisen_parameter": 1.32, "slope_cm-1_per_GPa": 3.3, "kinetic_energy_and_motion": "P 100%; stretches Ir–P"}, {"frequency_cm-1": 471, "symmetry": "Ag", "allowed_in": "Raman", "gruneisen_parameter": 1.66, "slope_cm-1_per_GPa": 4.3, "kinetic_energy_and_motion": "P 100%; stretches P–P"}, {"frequency_cm-1": 488, "symmetry": "Eg", "allowed_in": "Raman", "gruneisen_parameter": 1.62, "slope_cm-1_per_GPa": 4.3, "kinetic_energy_and_motion": "P 100%; stretches P–P"}, {"frequency_cm-1": 496, "symmetry": "Tu", "allowed_in": "infrared", "gruneisen_parameter": 1.33, "slope_cm-1_per_GPa": 3.6, "kinetic_energy_and_motion": "P 99%; stretches P–P"}], "bulk_modulus_GPa": 183}, "ground_state": {"method": "r²SCAN", "program": "dft", "energy_above_hull_meV_per_atom": 0, "magnetic_order": "none"}, "notes_on_the_results": {"notes": ["A separate calculation of its harmonic spectrum, by frozen waves, found no imaginary mode at its own wavevectors.", "The remaining notes are on the crystal's structure and ground state.", "In r²SCAN, a gap as narrow as this crystal's is often half the real one, or less."]}, "run_times": {"this_property": ["r²SCAN relaxation in a fixed cell, 3 runs (16 atoms, 6×6×6 k-mesh): from 6 s to 10 s (both of those: 3 steps) on 16 vCPUs (AMD EPYC), summing to 23 s.", "r²SCAN DFPT Γ-point phonons with their ground state, 3 runs (16 atoms, 6×6×6 k-mesh): 46 to 51 s each on 16 vCPUs (AMD EPYC), summing to 2.4 min.", "Together these used 45 vCPU-minutes."]}}